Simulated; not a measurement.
{"formula": "Li2AgCuS2", "space_group": "Ibam", "property": "relaxed structure and formation energy", "method": {"name": "r²SCAN", "program": "dft", "known_error": "On compounds other than oxides and halides in our tests, it missed measured formation enthalpies by 0.06 eV per atom and volumes by 1.6% on average. Its competing phases and elements may have used any of our builds. Put on one zero, their energies agreed within 0.13 meV per atom in nine of ten, but about one magnetic run in fifty ended in another state."}, "notes": ["A learned potential took the relaxation's first steps, and DFT finished it. No distortion of lower symmetry was looked for, except any that an order of spins or orbitals brings, so the crystal may be unstable against one.", "The hull is built from a list of measured and predicted phases of these elements, in the same method. Most of those were relaxed by a learned potential and then loosely by DFT, which in a few left the potential's cell as it was.", "In our tests the cohesive energies of 22 transition metals missed by 0.4 eV per atom on average, and a compound carries its elements' errors in proportion.", "The formation energy is relative to bcc Li, fcc Ag, fcc Cu and orthorhombic S₈.", "Our list of phases has no other structure of this formula, so none was compared.", "r²SCAN puts Cu's and Ag's filled d levels too high, so such a compound's gap is typically 0.6 to 1.1 eV too narrow, and can close."], "values": {"formation_energy_eV_per_atom": -0.823, "energy_above_hull_meV_per_atom": 29, "cohesive_energy_eV_per_atom": 3.46, "band_gap_eV": 2.14, "gap_is_direct": false, "least_direct_gap_eV": 2.55, "density_g_per_cm3": 4.08, "volume_Å3_per_atom": 16.91, "magnetic_order": "none", "dimensions_of_bonding": 3, "is_polar": false, "nearest_neighbours_Å": {"Cu–S": 2.17, "Li–S": 2.42, "Ag–S": 2.66}, "neighbours": {"Li": "4 S (2 at 2.42 and 2 at 2.47 Å), 2 Li at 2.83 Å and 1 Ag at 2.96 Å [LiS₄ tetrahedron, angles 102 to 119°]", "Ag": "4 S at 2.66 Å, 2 Li at 2.96 Å, 2 Ag at 3.07 Å and 4 Cu at 3.22 Å [AgS₄ tetrahedron, angles 104 to 115°]", "Cu": "2 S at 2.17 Å (180° apart), 2 Cu at 3.07 Å and 4 Ag at 3.22 Å", "S": "1 Cu at 2.17 Å, 4 Li (2 at 2.42 and 2 at 2.47 Å) and 2 Ag at 2.66 Å"}, "shortest_distances_of_other_pairs_Å": {"Li–Cu": 3.26}, "lowest_mixture_of_other_formulas": [{"formula": "Li2S", "space_group": "Fm-3m", "share_of_atoms": 0.333, "formation_energy_eV_per_atom": -1.511, "structure_is_from": "the Materials Project"}, {"formula": "LiAgS", "space_group": "Fddd", "share_of_atoms": 0.333, "formation_energy_eV_per_atom": -0.824, "structure_is_by_analogy": true}, {"formula": "Cu3S2", "space_group": "P-42_1m", "share_of_atoms": 0.278, "formation_energy_eV_per_atom": -0.267, "structure_is_by_analogy": true}, {"formula": "Ag", "share_of_atoms": 0.056}], "energy_above_that_mixture_meV_per_atom": 29}, "structure": {"cell": {"a": 5.652, "b": 11.677, "c": 6.148}, "sites": [["Li", "8g", 0, 0.2539, 0.25], ["Ag", "4a", 0, 0, 0.25], ["Cu", "4d", 0.5, 0, 0], ["S", "8j", 0.2516, 0.1411, 0]], "relaxed_in": "r²SCAN", "before_relaxation": {"source": "a calculated one, made by putting other elements into a structure from the Materials Project or the Crystallography Open Database and relaxing it with the learned potential PET-OMat", "space_group": "Ibam", "cell": {"a": 5.786, "b": 11.467, "c": 6.172}, "sites": [["Li", "8g", 0, 0.2564, 0.25], ["Ag", "4a", 0, 0, 0.25], ["Cu", "4d", 0.5, 0, 0], ["S", "8j", 0.248, 0.1418, 0]]}}, "notes_on_the_results": {"notes": ["Through its 4 S, Li shares edges with 4 Li and 1 Ag, and corners with 4 Li (Li–S–Li 117°) and 6 Ag. Through its 4 S, Ag shares edges with 2 Li and 2 Ag, and corners with 12 Li. That count leaves out Cu.", "No moments survive from a start with parallel spins.", "The band gap is indirect, from the zone-boundary point k = (0.5, 0.5, 0) to Γ. The least direct gap lies at the zone-boundary point k = (0, 1, 0). Here k is in the reciprocal axes of the conventional cell."]}, "run_times": {"relaxation_and_ground_state": ["The learned potential PET-MAD, first guess at the structure, which DFT may not use (12 atoms): 11 s on 4 vCPUs (AMD EPYC).", "r²SCAN single point, 2 runs (12 atoms): 13 s (200 k-points) and 16 s (48 k-points, spin-polarised) on 4 vCPUs (Intel Xeon).", "r²SCAN relaxation (12 atoms, 48 k-points, 5 steps): 15 s on 4 vCPUs (Intel Xeon).", "r²SCAN single point with band energies, 2 runs (12 atoms, 48 k-points): 15 s (bands at 13 k-points) and 17 s (bands at 55 k-points) on 4 vCPUs (Intel Xeon).", "Together these used 5.8 vCPU-minutes."]}}